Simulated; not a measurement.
{"formula": "NaSr3IrO6", "space_group": "R-3c", "property": "magnetic ground state among collinear orders", "method": {"name": "r²SCAN", "program": "dft", "known_error": "On insulators without a U in our tests, it told rightly whether a magnet has a net moment or is an antiferromagnet in 124 of 135, missed measured ordered moments by 0.4 μB on average, and gave an order to 9 of 22 that really have none. Its competing phases and elements may have used one too. Put on one zero, their energies agreed within 0.13 meV per atom in nine of ten, but about one magnetic run in fifty ended in another state."}, "notes": ["The moments are spins alone, and a site's is that within a sphere whose radius is about 0.4 of its atom's shortest bond. That holds only a third to three quarters of a 4d or 5d ion's spin.", "The values with spin–orbit coupling rest on a further run, with no atom moved and the spins started along c. All the others leave it out.", "The magnetic orders were compared without spin–orbit coupling, which is strong on Ir, and can change which is lowest."], "caution": "Some of these results are doubtful; see the notes after them.", "values": {"magnetic_order": "antiferromagnetic", "kind_of_order_is_decided_in_this_method": false, "net_moment_μB_per_formula_unit": 0.0, "site_moments_μB": {"Ir": [0.82, -0.82], "O": [0.18, -0.18, 0.07, -0.07]}, "with_spin_orbit": {"sizes_of_spin_moments_μB": {"Ir": 0.72, "O": {"from": 0.06, "to": 0.16}}}, "without_it_on_the_same_k_points": {"sizes_of_spin_moments_μB": {"Ir": 0.82, "O": {"from": 0.07, "to": 0.18}}}, "list_of_orders_from_another_structure_or_filling": [{"order": "parallel spins", "energy_meV_per_magnetic_atom": 0}, {"order": "spins opposed in none of the Ir–Ir pairs at 5.76 Å, 2/3 at 5.88 Å and 2/3 at 6.76 Å", "energy_meV_per_magnetic_atom": 6.5}, {"order": "the ground state's order (spins opposed in half of the Ir–Ir pairs at 5.76 Å, 1/6 at 5.88 Å and 1/3 at 6.76 Å)", "energy_meV_per_magnetic_atom": 10.8}, {"order": "spins opposed in half of the Ir–Ir pairs at 5.76 Å, half at 5.88 Å and 1/3 at 6.76 Å", "energy_meV_per_magnetic_atom": 15.8}, {"order": "spins opposed in all of the Ir–Ir pairs at 5.76 Å, 1/3 at 5.88 Å and 2/3 at 6.76 Å", "energy_meV_per_magnetic_atom": 17.3}]}, "structure": {"cell": {"a": 9.638, "c": 11.53}, "sites": [["Na", "6a", 0, 0, 0.25], ["Sr", "18e", 0.3581, 0, 0.25], ["Ir", "6b", 0, 0, 0], ["O", "36f", 0.0228, 0.1783, 0.3998]], "relaxed_in": "r²SCAN", "starting_structure": "a measured one from the Crystallography Open Database"}, "measured": ["Measurements find no magnetic order (quoted by Bhowal and Dasgupta, arXiv:2108.04158, 2021)."], "ground_state": {"method": "r²SCAN", "program": "dft", "energy_above_hull_meV_per_atom": 0}, "notes_on_the_results": {"notes": ["The lowest orders lie so close that the rougher and the final runs rank them differently, so the kind of order isn't decided.", "By their coarse meshes of k-points, the list's energies can be several meV off.", "The runs in the list of orders had another structure, spin state or filling of the orbitals than the ground state, so their energies don't measure the coupling of its spins.", "Spins are opposed in half of the Ir–Ir pairs at 5.76 Å and in 1/6 at 5.89 Å. The spins form (012) layers 4.7 Å apart, two up and two down.", "This is the lowest state found from ten collinear starts. The list's distances and energies, per Ir, are from rougher runs with fewer k-points, on the structure to which parallel spins first relaxed. With the two compared states relaxed and with the full k-points, this state lies 1.6 meV per Ir below parallel spins. The list leaves out further states, from +34 up.", "Parallel spins gain 25 meV per Ir on leaving the crystal's symmetry, under which the electrons share a degenerate level's orbitals equally. That comes from filling some of those orbitals rather than others, together with the distortion, and mostly from the filling if the atoms hardly move. The comparison of the orders allows for it.", "In its magnetic order, a distortion strains the crystal by up to 1.0% and shifts atoms by up to 0.05 Å, which is averaged out in the structure that is given. Before that averaging, Ir has 6 O (2 at 1.94, 2 at 2.01 and 2 at 2.02 Å).", "The ground state's band edges weren't searched for again with spin–orbit coupling, so its gap with that may be too wide.", "Without a U, the gap in r²SCAN of a compound with moments on an open d shell can be several times too narrow.", "By the formula's charges, its Ir has four 5d electrons, and in an octahedron spin–orbit coupling usually leaves such an ion with no moment (J = 0). So the real crystal may well have no moments on Ir, and no order of them. In our tests K₂OsBr₆ and Ba₂YIrO₆ kept their moments even with the coupling, though both are really non-magnetic (Warzanowski et al., doi:10.1103/PhysRevB.108.125120, 2023; and Hammerath et al., arXiv:1707.06027, 2017)."]}}